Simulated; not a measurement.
{"formula": "Sc8CoAg2", "space_group": "C2/m", "property": "magnetic ordering temperature, exchange couplings and magnons", "method": {"name": "r²SCAN linear response, with a classical Monte Carlo", "program": "The DFT code and UppASD 6.0.2"}, "notes": ["The spins are turned slightly, with all the electrons free to relax, and the energy is mapped on E = −Σ J e·e over pairs of unit vectors, so a positive J favours parallel spins.", "The Curie–Weiss temperature is much rougher than an ordering temperature, and can have the wrong sign where couplings compete.", "A coupling's neighbours are the number of such pairs that an atom of its first site has, on average.", "An element's sites are numbered as they come in the structure.", "The remaining notes are on the crystal's structure and ground state.", "r²SCAN puts the magnetic metals Cr, Fe and Co too low in energy beside many of their compounds, so one that has been made can seem unstable, most of all where that element is among its competing phases.", "r²SCAN can give a metal moments that are too large, or that the real one lacks, and can choose the wrong order."], "caution": "Some of these results are doubtful; see the notes after them.", "structure": {"cell": {"a": 15.973, "b": 4.872, "c": 6.363, "beta": 109.09}, "sites": [["Sc", "4i", 0.0934, 0, 0.4301], ["Sc", "4i", 0.1585, 0, 0.9606], ["Sc", "4i", 0.3037, 0, 0.7091], ["Sc", "4i", 0.4748, 0, 0.2078], ["Co", "2a", 0, 0, 0], ["Ag", "4i", 0.3174, 0, 0.2961]], "relaxed_in": "r²SCAN", "starting_structure": "a calculated one from the Alexandria database"}, "values": {"curie_temperature_K": 108, "mean_field_temperature_K": 150, "curie_weiss_temperature_K": 150, "model_keeps_the_order": true, "magnon_bandwidth_meV": 151, "spin_wave_stiffness_meV_Å2": 516, "exchange_stiffness_pJ_per_m": 0.79, "mean_spins_with_what_they_induce_μB": {"Co": 0.89}, "chief_couplings": [{"pair": "Co–Co", "distance_Å": 4.87, "neighbours": 2, "J_meV": 9.9}, {"pair": "Co–Co", "distance_Å": 6.36, "neighbours": 2, "J_meV": 1.2}, {"pair": "Co–Co", "distance_Å": 8.01, "neighbours": 4, "J_meV": 2.5}, {"pair": "Co–Co", "distance_Å": 8.35, "neighbours": 4, "J_meV": 2.1}, {"pair": "Co–Co", "distance_Å": 8.77, "neighbours": 4, "J_meV": -0.47}, {"pair": "Co–Co", "distance_Å": 9.74, "neighbours": 2, "J_meV": -0.9}, {"pair": "Co–Co", "distance_Å": 12.73, "neighbours": 2, "J_meV": -0.5}]}, "ground_state": {"method": "r²SCAN", "program": "dft", "energy_above_hull_meV_per_atom": 17, "magnetic_order": "ferromagnetic", "kind_of_order_is_decided_in_this_method": false}, "notes_on_the_results": {"notes": ["In this calculation it is a metal. The moment on Sc2 (0.16 μB) counts as induced, and not as a spin. Induced moments are by Hirshfeld's partitioning.", "All of one atom's couplings add up to: Co +38.8 meV. The model fades them out between 12 and 24 Å, and each sum is of the faded ones, though the chief couplings are given whole.", "In the model this order is stable against every small turn, so no spiral, canting or other order lies lower.", "Moments this small change their size as they turn, which the model leaves out, so the temperatures may be wrong by a factor of two or more.", "The magnons are from linear spin-wave theory without anisotropy. Their stiffness is the geometric mean of three principal values that run from 170 to 920 meV Å². The higher magnons would be broadened by the electrons' spin flips. The model holds these small moments at a fixed size, so its magnons may be far off.", "The response is on a k-mesh of 432 points, with a smearing of 0.1 eV.", "A metal's distant couplings converge slowly. In our test on 142 metals of up to 16 atoms, by the force theorem, a k-mesh 1.5 times as fine, with the couplings faded out by 36 Å, changed the mean-field temperature by a median 1%. It changed those stiffnesses and magnon speeds that we would give as values by a median 3%, and one in ten by over 14%, and it reversed the order's stability against small turns in 9 of the metals.", "The remaining notes are on the crystal's structure and ground state.", "The magnetic order is undecided, since the lowest states are too close to rank with confidence."]}, "run_times": {"this_property": ["r²SCAN single point (11 atoms, 72 k-points, spin-polarised, light settings): 18 s on 4 vCPUs (AMD EPYC).", "r²SCAN single point with exchange couplings (11 atoms, 432 k-points, spin-polarised): 11 min on 16 vCPUs (Intel Xeon).", "UppASD, classical Heisenberg Monte Carlo temperature scan with the model's ground state and spin waves (1 spin and 119 couplings per cell, supercells of some thousands of spins): 2.7 min on 2 vCPUs (AMD EPYC).", "Together these used 3.1 vCPU-hours."]}}